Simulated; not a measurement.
{"material": "amorphous Ta₀.₇La₀.₃O₂.₂ on 4H-SiC", "family": "amorphous insulators on GaN and silicon carbide", "design": {"channel": "4H-SiC", "host": "Ta", "guest": "La", "share": 0.3, "nitrogen": 0}, "what": "one cell of amorphous Ta₀.₇La₀.₃O₂.₂", "formula": "La9Ta21O66", "method": "Quenched from the melt with the learned potential PET-MAD, which also gave the vibrations, and relaxed with its cell in r²SCAN (our DFT code). The gap with vibrations is from one snapshot, so its difference from the gap at rest is noisy. A gap is at Γ. It passes over one filled level for every 20 anions, and up to as many empty ones that are spread over fewer than ten atoms. The optical permittivity is from r²SCAN in VASP.", "check_against_measurements": {"summary": "Barriers for holes were compared with 18 photoemission values from three groups, mostly of simple oxides on GaN. A change of insulator within one group's values was 0.63 eV off, against 1.03 eV for predicting no change, but among the metal oxides alone it was hardly better than predicting no change. Barriers for electrons failed the same check (1.6 eV off, no better than no change), and oxynitrides, the interface's own dipole and the other properties are unchecked.", "properties": {"barrier for holes": {"bar": "missed, with an error in a change of 0.63 eV, where 0.5 was allowed and predicting no change gives 1.03", "least_change_taken_as_resolved": "0.65 eV"}}, "failed": {"barrier for electrons": "an error in a change of 1.63 eV, against a bar of 0.50 and 1.60 for predicting no change"}}, "caveats": ["The hybrid's gaps of these glasses can miss those of real films by about 2 eV either way. Silica's is 9.9 eV against a measured 8.9 (Afanas'ev and Stesmans, 2000), and MgO's barriers on GaN are 2.3 eV for holes and 0.1 for electrons, against a measured 1.2 and 2.8 (Supardan and colleagues, 2019)."], "caution": "Some of these results are doubtful; see the notes after them.", "quench_ps": 14.1, "partly_crystallised": false, "density_g_cm3": 7.334, "optical_permittivity_zz": 4.165, "gap_ev": {"r2scan": 4.329, "hse06": 5.413, "dielectric_dependent_pbe0": 6.09, "dielectric_dependent_pbe0_with_vibrations": 5.739}, "cations": {"La": {"anions_around": 7.222, "median_bond_angstrom": 2.491}, "Ta": {"anions_around": 5.81, "median_bond_angstrom": 1.978}}, "largest_force_left_ev_angstrom": 0.022, "structure_from_learned_potential": {"lattice_angstrom": [[11.316, 0.0, 0.0], [0.0, 11.316, 0.0], [0.0, 0.0, 11.316]], "sites_fractional": [["Ta", 0.6327, 0.8758, 0.7723], ["La", 0.4076, 0.8455, 0.5098], ["O", 0.1863, 0.0351, 0.7407], ["La", 0.115, 0.6874, 0.6069], ["O", 0.1941, 0.8688, 0.8857], ["O", 0.3181, 0.0439, 0.4346], ["O", 0.1323, 0.7648, 0.1379], ["Ta", 0.6798, 0.2482, 0.0243], ["O", 0.5405, 0.5463, 0.2532], ["O", 0.476, 0.8345, 0.7418], ["O", 0.5591, 0.1572, 0.3694], ["O", 0.4995, 0.5218, 0.8138], ["Ta", 0.3232, 0.9242, 0.7919], ["O", 0.8014, 0.2547, 0.1459], ["O", 0.0295, 0.55, 0.7445], ["O", 0.7083, 0.1971, 0.692], ["O", 0.6249, 0.397, 0.0866], ["O", 0.7646, 0.8815, 0.4364], ["O", 0.6354, 0.4472, 0.4717], ["O", 0.9472, 0.2178, 0.3367], ["La", 0.8732, 0.6664, 0.8438], ["O", 0.171, 0.1754, 0.0799], ["Ta", 0.6546, 0.0192, 0.4345], ["O", 0.253, 0.5605, 0.8457], ["Ta", 0.8973, 0.5862, 0.3358], ["O", 0.3958, 0.9511, 0.9429], ["Ta", 0.5573, 0.165, 0.7495], ["O", 0.8812, 0.4489, 0.4184], ["O", 0.0052, 0.312, 0.8546], ["O", 0.5003, 0.6073, 0.0448], ["La", 0.7493, 0.3236, 0.3317], ["Ta", 0.1139, 0.4454, 0.8422], ["Ta", 0.7604, 0.8315, 0.2627], ["Ta", 0.6658, 0.5616, 0.1025], ["O", 0.7252, 0.6608, 0.3835], ["O", 0.787, 0.521, 0.217], ["O", 0.9394, 0.074, 0.7561], ["Ta", 0.5516, 0.582, 0.4224], ["O", 0.1927, 0.8341, 0.4478], ["O", 0.5744, 0.2632, 0.8796], ["O", 0.159, 0.498, 0.4967], ["Ta", 0.8707, 0.2446, 0.7787], ["Ta", 0.2651, 0.4478, 0.3902], ["Ta", 0.1456, 0.9878, 0.4143], ["O", 0.5715, 0.9861, 0.569], ["O", 0.4069, 0.0682, 0.729], ["O", 0.2808, 0.5833, 0.2846], ["Ta", 0.2444, 0.3152, 0.1077], ["O", 0.3844, 0.0415, 0.2051], ["O", 0.6655, 0.7404, 0.1548], ["O", 0.5954, 0.9289, 0.3052], ["O", 0.0334, 0.5567, 0.2441], ["O", 0.6204, 0.0224, 0.8414], ["Ta", 0.9528, 0.1548, 0.486], ["Ta", 0.0478, 0.9637, 0.8146], ["O", 0.8062, 0.181, 0.9294], ["O", 0.7768, 0.1302, 0.4579], ["O", 0.925, 0.6833, 0.489], ["O", 0.4531, 0.7197, 0.3548], ["O", 0.1851, 0.3738, 0.2521], ["O", 0.1409, 0.4256, 0.021], ["La", 0.2266, 0.9396, 0.084], ["O", 0.0202, 0.6112, 0.9779], ["Ta", 0.4001, 0.1564, 0.3183], ["Ta", 0.3891, 0.5218, 0.9311], ["O", 0.2733, 0.8151, 0.665], ["O", 0.7727, 0.6092, 0.6629], ["O", 0.9, 0.7509, 0.2568], ["O", 0.4058, 0.5139, 0.4705], ["O", 0.5973, 0.1318, 0.093], ["O", 0.3853, 0.2755, 0.2014], ["O", 0.9274, 0.2599, 0.6117], ["O", 0.363, 0.3691, 0.9857], ["O", 0.7951, 0.3904, 0.7926], ["O", 0.8006, 0.9652, 0.18], ["Ta", 0.4072, 0.6565, 0.1959], ["La", 0.6343, 0.438, 0.6886], ["La", 0.2783, 0.2106, 0.628], ["O", 0.6835, 0.797, 0.9002], ["O", 0.7587, 0.8457, 0.665], ["O", 0.0002, 0.8176, 0.7488], ["O", 0.4812, 0.277, 0.6543], ["O", 0.9846, 0.9856, 0.4717], ["O", 0.323, 0.2867, 0.4258], ["O", 0.3938, 0.8095, 0.1461], ["Ta", 0.1186, 0.6095, 0.1077], ["La", 0.9517, 0.1158, 0.1285], ["O", 0.2903, 0.5994, 0.0699], ["La", 0.5521, 0.9351, 0.0779], ["O", 0.114, 0.0088, 0.2577], ["Ta", 0.7664, 0.7232, 0.5456], ["O", 0.1245, 0.1488, 0.4959], ["O", 0.2081, 0.3548, 0.7482], ["O", 0.5848, 0.6969, 0.5487], ["O", 0.0211, 0.9894, 0.9765], ["O", 0.7473, 0.5698, 0.968]]}, "structure_after_r2scan": {"lattice_angstrom": [[11.705, -0.455, -0.518], [-0.455, 10.821, -0.703], [-0.518, -0.703, 11.004]], "sites_fractional": [["Ta", 0.5977, 0.8449, 0.7508], ["La", 0.3576, 0.8439, 0.4771], ["O", 0.1851, 0.052, 0.7682], ["La", 0.1086, 0.6641, 0.6489], ["O", 0.1694, 0.8433, 0.844], ["O", 0.2969, 0.0531, 0.4306], ["O", 0.1688, 0.7232, 0.1411], ["Ta", 0.6922, 0.2369, 0.9962], ["O", 0.5559, 0.5465, 0.2615], ["O", 0.4333, 0.829, 0.7032], ["O", 0.5544, 0.1683, 0.3918], ["O", 0.4574, 0.5053, 0.7973], ["Ta", 0.3059, 0.926, 0.7777], ["O", 0.8134, 0.2716, 0.1275], ["O", 0.0151, 0.5454, 0.7777], ["O", 0.7078, 0.1513, 0.6345], ["O", 0.6306, 0.3883, 0.0681], ["O", 0.7694, 0.9139, 0.4633], ["O", 0.6283, 0.4466, 0.4821], ["O", 0.996, 0.247, 0.3198], ["La", 0.8965, 0.6638, 0.8983], ["O", 0.2029, 0.1604, 0.0729], ["Ta", 0.6662, 0.0397, 0.454], ["O", 0.2389, 0.5913, 0.9009], ["Ta", 0.8971, 0.5941, 0.3509], ["O", 0.3803, 0.9325, 0.9373], ["Ta", 0.5501, 0.1343, 0.7001], ["O", 0.8602, 0.4433, 0.4048], ["O", 0.0033, 0.2956, 0.8435], ["O", 0.4944, 0.5966, 0.0447], ["La", 0.7002, 0.3328, 0.2983], ["Ta", 0.0972, 0.4446, 0.8761], ["Ta", 0.7972, 0.8796, 0.2734], ["Ta", 0.6595, 0.571, 0.0952], ["O", 0.7423, 0.6642, 0.4344], ["O", 0.7806, 0.539, 0.2128], ["O", 0.9423, 0.0645, 0.7224], ["Ta", 0.5793, 0.5994, 0.4462], ["O", 0.1577, 0.8388, 0.3994], ["O", 0.602, 0.2604, 0.8359], ["O", 0.1837, 0.5006, 0.5272], ["Ta", 0.858, 0.2292, 0.7477], ["Ta", 0.2824, 0.4625, 0.4148], ["Ta", 0.1228, 0.994, 0.3822], ["O", 0.5433, 0.9901, 0.5508], ["O", 0.3883, 0.068, 0.7133], ["O", 0.2928, 0.6221, 0.32], ["Ta", 0.28, 0.3124, 0.1096], ["O", 0.3839, 0.0399, 0.2108], ["O", 0.6862, 0.7533, 0.1632], ["O", 0.6378, 0.9612, 0.2884], ["O", 0.0372, 0.5622, 0.2815], ["O", 0.5917, 0.0131, 0.8162], ["Ta", 0.9503, 0.1794, 0.4499], ["Ta", 0.039, 0.9652, 0.7974], ["O", 0.8091, 0.1651, 0.899], ["O", 0.7827, 0.1606, 0.4058], ["O", 0.9459, 0.6933, 0.513], ["O", 0.4966, 0.7377, 0.376], ["O", 0.2027, 0.3999, 0.2532], ["O", 0.1406, 0.3903, 0.039], ["La", 0.2282, 0.9107, 0.0724], ["O", 0.0228, 0.5539, 0.0131], ["Ta", 0.3985, 0.1629, 0.3409], ["Ta", 0.3658, 0.4981, 0.9211], ["O", 0.2322, 0.8285, 0.6265], ["O", 0.7944, 0.6188, 0.6983], ["O", 0.8978, 0.7579, 0.2766], ["O", 0.4268, 0.5403, 0.4895], ["O", 0.609, 0.1292, 0.0741], ["O", 0.4014, 0.2936, 0.2359], ["O", 0.93, 0.2716, 0.6022], ["O", 0.37, 0.3352, 0.9764], ["O", 0.7968, 0.3793, 0.7815], ["O", 0.8354, 0.9765, 0.1565], ["Ta", 0.4235, 0.6498, 0.215], ["La", 0.6247, 0.4489, 0.7098], ["La", 0.271, 0.2245, 0.6461], ["O", 0.6184, 0.7858, 0.895], ["O", 0.7522, 0.8791, 0.7023], ["O", 0.9574, 0.8051, 0.7272], ["O", 0.4807, 0.2606, 0.6276], ["O", 0.9521, 0.9993, 0.3843], ["O", 0.3106, 0.2963, 0.4427], ["O", 0.4046, 0.7966, 0.1548], ["Ta", 0.1412, 0.5601, 0.1587], ["La", 0.9711, 0.1473, 0.1086], ["O", 0.3118, 0.5247, 0.1135], ["La", 0.5556, 0.9187, 0.071], ["O", 0.115, 0.013, 0.2198], ["Ta", 0.8073, 0.7443, 0.6029], ["O", 0.1061, 0.1362, 0.5141], ["O", 0.2261, 0.3789, 0.7983], ["O", 0.6107, 0.7008, 0.6073], ["O", 0.0132, 0.9781, 0.9592], ["O", 0.7263, 0.5757, 0.9514]]}, "notes_on_the_results": {"known_limit": "Against 12 measured cases on GaN and SiC, ten of this method's conduction edges were within about 0.8 eV, as often high as low. MgO's was about 3 eV too low, and that of an oxide of Al and Ti 1.5 eV too high. So a change in the barrier for electrons between insulators was no better than predicting none. "}, "run_times": ["r²SCAN and HSE06 on the channel's crystal in our DFT code (8 atoms): 8 s on 16 vCPUs (Intel Xeon).", "melt, quench and vibrations of the glass with PET-MAD, 6 runs (96 atoms): 793 to 2,011 s each on 4 vCPUs (AMD EPYC, Intel Xeon).", "r²SCAN relaxation of the glass in our DFT code, 6 runs (96 atoms): 142 to 574 s each on 16 vCPUs (AMD EPYC, Intel Xeon).", "levels of the glass in our DFT code, once with HSE06 and twice with dielectric-dependent PBE0, 6 runs (96 atoms): 222 to 411 s each on 16 vCPUs (AMD EPYC, Intel Xeon).", "melt and quench of the insulator on the channel with PET-MAD, 10 runs (276 atoms): 872 to 1,686 s each on 16 vCPUs (AMD EPYC, Intel Xeon).", "r²SCAN relaxation of the stack in our DFT code, 10 runs (372 atoms): 216 to 773 s each on 16 vCPUs (AMD EPYC, Intel Xeon)."]}